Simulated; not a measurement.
{"formula": "Pb4LuSb3O13", "space_group": "R3m", "property": "Mössbauer parameters", "of": {"nucleus": "121Sb"}, "method": {"name": "r²SCAN", "program": "dft", "known_error": "In our tests its isomer shifts missed 16 measured ones by 0.5 mm/s on average, and its quadrupole couplings missed 83 measured ones of various elements, three of them Sb's, by 10% in the median."}, "notes": ["The parameters are for atoms at rest. Velocities are for the γ ray of 37.13 keV. The coupling is eQVzz, for the ground level's tabulated quadrupole moment Q of −543 mb (Stone, IAEA, INDC(NDS)-0833, 2021).", "The isomer shift is against InSb, from the density at the nucleus by a straight line that is fitted to the measured shifts of 16 sites. In our tests that line put InSb itself at +0.47 mm/s, and not at zero. How well it ranks similar crystals hasn't been tested.", "Spin–orbit coupling is left out, which can move the gradients at and beside Pb, Lu and Sb. In our tests it moved some heavy elements' by next to nothing, and Bi's in Bi₂Se₃ by over half.", "The remaining notes are on the crystal's structure and ground state.", "The gap in r²SCAN is typically 20 to 30% too narrow, by our tests.", "With spin–orbit coupling a gap in r²SCAN is usually too narrow, so it needn't be nearer the real one than the gap without."], "structure": {"cell": {"a": 7.536, "c": 18.54}, "sites": [["Pb", "3a", 0, 0, 0], ["Pb", "9b", 0.166, 0.834, 0.8306], ["Lu", "3a", 0, 0, 0.4973], ["Sb", "9b", 0.1672, 0.8328, 0.3305], ["O", "3a", 0, 0, 0.8768], ["O", "9b", 0.1308, 0.8692, 0.6807], ["O", "9b", 0.1444, 0.8556, 0.4348], ["O", "9b", 0.1921, 0.8079, 0.2272], ["O", "9b", 0.2019, 0.7981, 0.9797]], "relaxed_in": "r²SCAN", "starting_structure": "a guess, made by putting other elements into another crystal's structure, and relaxing or resizing it with learned potentials"}, "values": {"sites": {"Sb": {"isomer_shift_mm_per_s": 8.21, "quadrupole_coupling_mm_per_s": 5.81, "Vzz_1e21_V_per_m2": -13.2, "asymmetry": 0.0, "Vzz_axis": "towards a neighbouring O"}}}, "ground_state": {"method": "r²SCAN", "program": "dft", "energy_above_hull_meV_per_atom": 0, "magnetic_order": "none"}, "notes_on_the_results": {"notes": ["By Löwdin's projections, Sb's valence shell holds 0.99 s and 1.76 p electrons, of which the p orbital along the axis of Vzz holds 0.60 electrons, and the two across it 0.58 each on average. These counts move charge from anions to cations, so they compare only between sites with like neighbours, and to about 0.03 electron. In our tests an imbalance of under 0.2 electron followed the gradient poorly. In a few test crystals an s electron was worth about −19 mm/s of shift, and a p electron +1."]}, "run_times": {"this_property": ["r²SCAN single point with electric field gradients (21 atoms, 5×5×5 k-mesh): 40 s on 4 vCPUs (Intel Xeon).", "r²SCAN single point (21 atoms, 5×5×5 k-mesh): 47 s on 4 vCPUs (Intel Xeon).", "Together these used 5.8 vCPU-minutes."]}}